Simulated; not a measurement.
{"property": "capture of carriers at a defect's level", "host": "α-Al₂O₃", "formula": "Al2O3", "space_group": "R-3c", "defect": "Hf on a site of Al next to Y on a site of Al", "symbol": "Hf_Al–Y_Al", "level": "(0/-1)", "method": "Every value is calculated by DFT, and not measured, in our plane-wave PAW DFT code. Each is under its method's name: the screened hybrid HSE06; DD-r²SCAN, which is r²SCAN with a share of 1/ε∞ = 0.322 of unscreened exact exchange; the middle-range hybrid HISS; or plain r²SCAN, whose gap is too narrow. The cell has 190 sites, on r²SCAN's lattice, with one mean-value k-point and smooth cutoffs centred on 510 eV (HSE06 and HISS) and 540 eV (DD-r²SCAN and r²SCAN). Each charge's start came from a search of many sites, shapes and spins in r²SCAN and HSE06, on an earlier build. HSE06 relaxed those starts. To find two states that a downhill path joins, one charge's structure is then given the other charge and relaxed. Each method relaxed both states at those spins, and followed each along the line through the minima, with closed shells kept unpolarised. Lower electronic states were searched for at both minima's structures, and not at the other points. The points take a looser SCF tolerance than the default, which moved a test's energy by under 0.2 meV. Where the carrier leaves its orbital on the defect, the difference of the two curves is extended as a straight line. Levels have Kumagai and Oba's correction (Phys. Rev. B 89, 195205), and count from that method's own band edges. The ions beyond the cell are added, as a second vibration that a point charge displaces, to the relaxation energies, Huang–Rhys factors, light, barriers and cross-sections. Cross-sections follow Alkauskas, Yan and Van de Walle (Phys. Rev. B 90, 075202), on each method's anharmonic curves. All take HSE06's electron–phonon coupling with the bands within 26 meV of the edge, uncorrected for the cell's charge, and a point charge's Sommerfeld factor at HSE06's harmonic mean mass. That analysis is by our own code. There is no spin–orbit coupling, dispersion term, vibrational entropy or narrowing of the gap by vibrations.", "lab_check": {"result": "This kind missed most of the marks that were set before it was compared with measurements. Only its levels passed. The figures are HSE06's, mostly for Si, Ge and GaN, and no gate oxide or silicon nitride was checked.", "levels": "Passed in HSE06 and DD-r²SCAN, and missed in the other two. 55 of 57 were found, and missed by 0.13 eV on average (10% of the gap), and by up to 0.67. DD-r²SCAN's missed by 0.13, HISS's by 0.18 and r²SCAN's by 0.28. Differences within a host missed by 0.14 eV, which is 90% of their mean size, though those over 0.2 eV had the right sign in 93% of pairs. The only three in oxides (Ga₂O₃ and ZnO) were all about 0.4 eV too shallow (34 to 71% of their depth). HSE06's gaps of GaN and AlN are 8% too narrow, and the other hybrids' 5 to 16% too wide. Oxides' gaps may be further off.", "relaxation_energies": "Missed. 20 were too large by 0.17 eV on average (53% of the measured mean), as an offset and not a factor, and the other hybrids' were larger still. In GaN about 0.07 eV of that comes from how the measured ones are defined. Changes within a host were good to 28%, and those over 0.1 eV had the right sign in 96% of pairs. Ten phonon energies were 37% too low, largely as they leave out the ions beyond the cell.", "light": "Missed. All 16 energies were too low, by 0.45 eV on average (17%; DD-r²SCAN's missed by 12% and HISS's by 11%) and by up to 1.3 in ZnO, though changes over 0.2 eV within a host all had the right sign. Ten widths in GaN were within 11% on average, but their order was unreliable.", "cross_sections": "Missed badly. 30 of 44 got a value. The 16 that release under three times their relaxation energy were off by a median factor of 10, and by up to 10⁵. The other 14 were off by a median factor of about 6,000, and by up to 10¹⁰ or more, nearly all too low, as were all 7 at attractive centres.", "barriers": "Missed. The cross-sections' own had a value for only 11, which missed by 0.02 eV on average, or as much as their size. Of the 16 classical barriers on the curves, 8 were under 0.1 eV, and the rest were 0.12 to 2.3 eV. So a high barrier or a small cross-section here doesn't show that the real capture is slow."}, "known_error": "A random sample, of 69 levels of 25 defects, was repeated in HSE06 in a cell about twice as large, at one k-point. In gaps over 2 eV the levels moved by 0.3% of the gap on average, the relaxation energies by 1.5% of their mean and the barriers by 5% of theirs. In narrower gaps those were 1.3%, 7% and 27%, the last mostly in a few cases. Cross-sections typically moved under twofold, but at worst by over 10⁵ (in Ge). By the later, fuller set of those repeats, about one in nine distances between the minima, and one in seven Huang–Rhys factors, moved by 10% or more. Searching 26 crossings in all coordinates changed their barriers by about 20% of their mean, and lowered 5 by over 0.1 eV. In a small cell, VASP's HSE06 repeated 172 sums of the two relaxation energies to 0.3% of their mean in the wider gaps, and to 0.5% in the narrower. In one more it ended in another electronic state, and was 55% higher. A barrier that rests on an extended curve is rough. Searching 61 defects again, with three times the random moves, found a lower state at 7 of their 183 stable charges (4%).", "definitions": "Q is the mass-weighted distance along the straight line from the higher charge's minimum (x = 0) to the lower's (x = 1). A charge's relaxation energy is its energy at the other's structure above its own minimum. Its phonon energy is from the cell's curvature along Q about that minimum, and its Huang–Rhys factor counts the phonons in its relaxation. A barrier on the curves is the least classical energy at which the two states meet, with the carrier at its band's edge. Tunnelling or a crossing off the line can make a real activation energy far lower, and a repulsive centre's field adds to it. Marcus's is (released − λ)²/4λ, for the mean relaxation energy λ, where the two are within twofold. A capture is inverted if it releases more than the final charge's relaxation energy. Light's energies are vertical ones, between the level and that band's edge. They're given where they lie in the gap and both charges keep the carrier on the defect, and don't show that it glows. A width is at half height, for a Gaussian. It takes one vibration along the line for all those in the cell, and so is narrower than they would give wherever soft and stiff ones both take part. A cross-section is for direct capture by many phonons alone, into one final structure, and is the coefficient over √(3kT/m), with the density-of-states mass. It leaves out capture through excited or hydrogen-like states, other vibrations, Auger capture and light, so a real one can be far larger. The carrier is taken to be in its band, though many oxides trap holes by themselves. A host's atom between the sites, with an empty site beside it, has sometimes just swung aside by about 1 Å, with its bonds whole. A small v is a vacancy.", "notes_with_values_in_HSE06_unless_they_name_another_method": ["Some of these results are doubtful; see the notes after them."], "band_gap_eV": {"HSE06": 8.11, "DD-r²SCAN": 10.15, "HISS": 9.45, "r²SCAN": 7.15}, "level_above_valence_band_eV": {"HSE06": 7.57, "DD-r²SCAN": 8.78, "HISS": 8.35, "r²SCAN": 6.74}, "distance_between_the_minima_u½Å": {"HSE06": 1.46, "DD-r²SCAN": 1.53, "HISS": 1.52, "r²SCAN": 1.45}, "longest_move_of_an_atom_Å": {"HSE06": 0.12, "DD-r²SCAN": 0.13, "HISS": 0.12, "r²SCAN": 0.12}, "part_of_each_relaxation_energy_from_ions_beyond_the_cell_eV": 0.39, "states": [{"charge": 0, "net_spin_μB": 1, "structure_in_HSE06": "One Hf lies on a 6-fold site of Al, with 6 O at 2.04 to 2.14 Å. One Y lies on a 6-fold site of Al, with 6 O at 2.09 to 2.28 Å. Those two atoms are 2.83 Å apart.", "relaxation_energy_eV": {"HSE06": 0.96, "DD-r²SCAN": 1.01, "HISS": 1.01, "r²SCAN": 0.93}, "phonon_energy_meV": {"HSE06": 46, "DD-r²SCAN": 46, "HISS": 46, "r²SCAN": 45}, "Huang_Rhys_factor": {"HSE06": 16.0, "DD-r²SCAN": 17.0, "HISS": 17.0, "r²SCAN": 16.0}}, {"charge": -1, "net_spin_μB": 0, "structure_in_HSE06": "One Hf lies on a 6-fold site of Al, with 6 O at 2.09 to 2.16 Å and 1 Y at 2.67 Å. One Y lies on a 6-fold site of Al, with 6 O at 2.14 to 2.27 Å and 1 Hf at 2.67 Å. Those two atoms are 2.67 Å apart.", "relaxation_energy_eV": {"HSE06": 0.99, "DD-r²SCAN": 1.08, "HISS": 1.08, "r²SCAN": 0.94}, "phonon_energy_meV": {"HSE06": 50, "DD-r²SCAN": 51, "HISS": 51, "r²SCAN": 49}, "Huang_Rhys_factor": {"HSE06": 15.0, "DD-r²SCAN": 17.0, "HISS": 17.0, "r²SCAN": 15.0}}], "electron_capture": {"reaction": "Hf_Al–Y_Al(0) + e⁻ → Hf_Al–Y_Al(-1)", "centre": "neutral", "energy_released_eV": {"HSE06": 0.55, "DD-r²SCAN": 1.37, "HISS": 1.1, "r²SCAN": 0.41}, "barrier_on_the_curves_eV": {"HSE06": 0.05, "DD-r²SCAN": 0.02, "HISS": 0.0, "r²SCAN": 0.08}, "Marcus's_barrier_eV": {"HSE06": 0.05, "DD-r²SCAN": 0.03, "HISS": 0.0, "r²SCAN": 0.07}, "emitted_light_eV": {"DD-r²SCAN": 0.29}, "absorbed_light_that_frees_the_carrier_eV": {"HSE06": 1.51, "DD-r²SCAN": 2.38, "HISS": 2.11, "r²SCAN": 1.35}, "direct_multiphonon_cross_section_at_300_K_cm²": {"HSE06": 2.9e-15, "DD-r²SCAN": 1.1e-14, "HISS": 1.5e-14, "r²SCAN": 1.2e-15}, "its_range_among_the_hybrids_in_decades": 0.7, "in_HSE06": {"coupling_eV_per_u½Å": 0.075, "coupling_taken_at": "Hf_Al–Y_Al(-1)", "Sommerfeld_factor_at_300_K": 1.0, "coefficient_at_300_K_cm³_per_s": 5.5e-08, "cross_section_cm²": {"150 K": 3.8e-15, "450 K": 2.6e-15}, "its_activation_energy_near_300_K_eV": -0.01}}, "hole_capture": {"reaction": "Hf_Al–Y_Al(-1) + h⁺ → Hf_Al–Y_Al(0)", "centre": "attractive", "energy_released_eV": {"HSE06": 7.57, "DD-r²SCAN": 8.78, "HISS": 8.35, "r²SCAN": 6.74}, "barrier_on_the_curves_eV": {"HSE06": "over 2.5", "DD-r²SCAN": "over 2.5", "HISS": "over 2.5", "r²SCAN": "over 2.5"}, "Marcus's_barrier_eV": {"HSE06": "over 2.5", "DD-r²SCAN": "over 2.5", "HISS": "over 2.5", "r²SCAN": "over 2.5"}, "emitted_light_eV": {"HSE06": 6.61, "DD-r²SCAN": 7.77, "HISS": 7.34, "r²SCAN": 5.8}, "its_width_at_0_K_eV": {"HSE06": 0.62, "DD-r²SCAN": 0.63, "HISS": 0.63, "r²SCAN": 0.61}, "absorbed_light_that_frees_the_carrier_eV": {"DD-r²SCAN": 9.86, "HISS": 9.42}, "doubts_on_the_cross_section": "In HSE06 the capture releases over three times its relaxation energy, where one vibration gives far too little, and other routes usually take over. An attractive centre often captures much faster through its hydrogen-like states.", "direct_multiphonon_cross_section_at_300_K_cm²": {"HSE06": "under 1e-24", "DD-r²SCAN": "under 1e-24", "HISS": "under 1e-24", "r²SCAN": "under 1e-24"}, "in_HSE06": {"coupling_eV_per_u½Å": 0.02, "coupling_taken_at": "Hf_Al–Y_Al(0)", "Sommerfeld_factor_at_300_K": 15.0}}, "agreement_between_methods": {"the_level_lies": {"in the gap's upper half": "HSE06, DD-r²SCAN, HISS and r²SCAN"}, "the_lower_barrier_on_the_curves_is": {"the electron's": "HSE06, DD-r²SCAN, HISS and r²SCAN"}, "the_electron's_capture_is": {"not inverted": "HSE06 and r²SCAN", "inverted": "DD-r²SCAN and HISS"}, "the_hole's_capture_is": {"inverted": "HSE06, DD-r²SCAN, HISS and r²SCAN"}, "range_of_λ_among_the_hybrids_as_percent_of_its_mean": 7}, "atoms_in_HSE06": {"orbital_that_takes_the_carrier": "By Löwdin's projections at x = 0.5 and one k-point, which can make like atoms differ, it has 55% on Hf1 (mostly d) and 29% on Y1 (mostly d), and 1% on the half of the atoms that is furthest from the defect.", "columns": "atom | place at x = 0, in Å from the defect's middle | move to x = 1, in Å | moments at x = 0 and 1, in μB | Bader charges likewise", "nearest_atoms": ["Hf1 | 0.00 0.00 1.41 | 0.00 0.00 -0.04 | 0.53 0.00 | 2.30 1.95", "Y1 | 0.00 0.00 -1.41 | 0.00 0.00 0.12 | 0.17 0.00 | 2.08 1.80", "O1 | 1.85 -0.13 2.28 | 0.03 -0.01 -0.01 | 0.02 0.00 | -1.64 -1.66", "O2 | -0.81 1.66 2.28 | -0.01 0.03 -0.01 | 0.02 0.00 | -1.64 -1.66", "O3 | -1.03 -1.53 2.28 | -0.03 -0.02 -0.01 | 0.02 0.00 | -1.64 -1.66", "O4 | -1.09 1.63 -2.14 | -0.01 0.00 -0.01 | 0.01 0.00 | -1.66 -1.68", "O5 | -0.87 -1.75 -2.14 | 0.01 -0.01 -0.01 | 0.01 0.00 | -1.66 -1.68", "O6 | 1.95 0.13 -2.14 | 0.00 0.01 -0.01 | 0.01 0.00 | -1.66 -1.68", "O7 | 0.84 -1.48 0.11 | 0.02 -0.06 0.02 | 0.03 0.00 | -1.61 -1.62", "O8 | -1.70 0.01 0.11 | -0.07 0.01 0.02 | 0.03 0.00 | -1.61 -1.62", "O9 | 0.86 1.46 0.11 | 0.04 0.05 0.02 | 0.03 0.00 | -1.61 -1.62"]}, "curves_in_HSE06": {"columns": "x | Q in u½Å | the cell's energy in eV above its own minimum, of Hf_Al–Y_Al(0) | of Hf_Al–Y_Al(-1). Brackets mark a point that the curve leaves out, as one charge's electrons are changing their state there or before it, and a dash one that wasn't obtained.", "points": ["-2.36 | -3.44 | 2.443 | –", "-1.68 | -2.45 | 1.379 | (2.685)", "-1.07 | -1.57 | 0.588 | (1.961)", "-0.51 | -0.74 | 0.135 | (1.225)", "0.00 | 0.00 | 0.000 | 0.595", "0.25 | 0.37 | 0.034 | 0.344", "0.50 | 0.73 | 0.138 | 0.156", "0.75 | 1.10 | 0.314 | 0.040", "1.00 | 1.46 | 0.565 | 0.000", "1.47 | 2.15 | 1.248 | 0.149", "1.94 | 2.84 | 2.219 | 0.612", "2.41 | 3.53 | 3.488 | 1.411", "2.90 | 4.23 | 5.125 | 2.612"]}, "host_crystal": {"primitive_cell_Å": ["-4.7596 0.0000 0.0000", "2.3798 -4.1219 0.0000", "-2.3798 1.3740 4.3321"], "supercell_matrix": [[-2, -3, -1], [0, 2, -1], [3, 0, -1]], "nearest_image_Å": 12.7, "means_over_directions_in_r²SCAN": {"optical_permittivity": 3.1, "static_permittivity": 10.1, "mean_longitudinal_optical_phonon_meV": 108}, "masses_of_one_band_and_valley_in_HSE06": {"electron": {"density_of_states": 0.38, "harmonic_mean": 0.38}, "hole": {"density_of_states": 2.1, "harmonic_mean": 0.9}}}, "notes_on_the_results": {"notes_with_values_in_HSE06_unless_they_name_another_method": ["This Hf_Al–Y_Al(-1) lies 0.16 eV above the lowest that was found at that charge, and so is metastable. The level between the two charges' lowest states is at 7.41 eV from the valence band's edge.", "At the other charge's structure Hf_Al–Y_Al(-1) has a lower electronic state than the one whose values are given: by 0.05 eV in DD-r²SCAN (net spin 2 μB)."]}, "run_times": ["HSE06 relaxation and search for lower electronic states in our DFT code, 4 runs (190 atoms): 27 to 118 s each on one H100.", "HSE06 in our DFT code: both charges' relaxations, the points of both curves, and the searches for lower electronic states (190 atoms): 302 s on one H100.", "HSE06 relaxation of the perfect supercell, and band edges in the primitive cell, in our DFT code (190 atoms): 22 s on one H200.", "HSE06 electron–phonon couplings with the band edges in our DFT code (190 atoms): 129 s on one H100.", "DD-r²SCAN in our DFT code: both charges' relaxations, the points of both curves, and the searches for lower electronic states (190 atoms): 438 s on one H100.", "DD-r²SCAN relaxation of the perfect supercell, and band edges in the primitive cell, in our DFT code (190 atoms): 14 s on one H200.", "HISS in our DFT code: both charges' relaxations, the points of both curves, and the searches for lower electronic states (190 atoms): 444 s on one H100.", "HISS relaxation of the perfect supercell, and band edges in the primitive cell, in our DFT code (190 atoms): 28 s on one H200.", "r²SCAN in our DFT code: both charges' relaxations, the points of both curves, and the searches for lower electronic states (190 atoms): 2,711 s on 32 vCPUs (AMD EPYC 9755).", "r²SCAN relaxation of the perfect supercell, and band edges in the primitive cell, in our DFT code (190 atoms): 12 s on 32 vCPUs (AMD EPYC)."]}